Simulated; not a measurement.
{"subject": "Diffusion of Ta along the Σ7 (21-30)[0001] symmetric tilt boundary of Ru (hcp)", "series": ["Solutes and the host's own atoms diffusing along the Σ7 (21-30)[0001] symmetric tilt boundary of Ru (hcp), in which the moving element changes", "Diffusion of Ta along grain boundaries of Ru (hcp), in which the boundary changes", "Diffusion of Ta along the Σ7 (21-30)[0001] symmetric tilt boundary of metals, in which the host changes"], "method": "Plane-wave PAW r²SCAN, at a cutoff of 450 eV, with no spin–orbit coupling, zero-point energy, tunnelling or entropy. The periodic cell has 108 sites and one defect, 8.3 Å from its images. Its size is fixed, as are the atoms at its second boundary, 12.2 Å away. The perfect crystal's cell has 96 sites, and meshes that are about as dense. A learned potential proposed the defect's forms and the hops between them, some of several atoms at once, within about 4.5 Å of the boundary. An optimiser of ours then relaxed on r²SCAN's forces the forms that might be lowest, and the forms and saddles of the lowest routes, aiming at 0.03 eV/Å, on 6 k-points and with a Gaussian smearing of 0.25 eV. Those runs had no spin. It passed by those of the host's hops that the potential, corrected by the case's DFT results, put about 0.3 eV or more under their route's top. For some lesser hop it found only a path that stays under the route's top, and no saddle. Hops in which atoms pass from site to site in a ring round the cell were left out. Each relaxed hop was traced from end to end, in steps that move no atom by more than about 1 Å, so a short one may have no points but its ends and its top. No frequencies were calculated. Each energy is a single point on 39 k-points, with a search for lower electronic states, extrapolated from a smearing of 0.15 eV. There the program solves a few k-points and interpolates to the rest, and the search's trials take a coarser mesh. The other methods are such single points on r²SCAN's deciding structures, on 39 k-points, scaled to their own volume of Ru: PBEsol (360 eV, lengths × 0.9954) and RPBE (360 eV, lengths × 1.0116). Lengths, charges and moments are r²SCAN's. A route is a chain of hops that carries Ta on without end, at least partly along the named direction, and its migration barrier is its highest point over that defect's lowest form. A guest and its vacancy or extra atom travel together, within about half the cell's width, so routes on which they part are left out. Each activation energy counts from the lowest state in its own cell, so where the boundary binds the mover it can have a higher one than the crystal and still carry more. An activation energy adds the cost of forming that defect from the lowest state of Ta in the same cell, with the host's atoms taken from or given to the perfect crystal.", "known_errors": "In random cases without a gap, a second search, twice as hard and on another potential, changed the easiest direction's value by 0.03 eV on average (2% of the mean value), and by over 0.1 eV in 4 of 32, and the other direction's by 0.02 eV on average (1% of the mean value), and by over 0.1 eV in 3 of 32. In tests, mostly of metals' grain boundaries, a new search in a cell of about twice the area changed the easiest direction's value by 0.15 eV on average (8% of the mean value), and by over 0.1 eV in 7 of 12, and the other direction's by 0.13 eV on average (6% of the mean value), and by over 0.1 eV in 3 of 11. One ordered boundary or interface at 0 K isn't a real one, which is more disordered and has many routes.", "lab_check": "This sort missed its lab check, of activation energies in metals. Differences between guests in one metal were off by 0.41 eV, or 148% of their measured size. Differences between metals' self-diffusion were off by 0.50 eV, or 54% of their measured size. Most guests' measurements are of the triple product, which includes segregation, and were compared with the route's top over the guest in the perfect crystal. The median of three of our higher-energy boundaries stood for a polycrystal. Each was taken in its easiest direction, though a real polycrystal needs the harder ones too.", "clean_boundary": {"method": "r²SCAN", "crystal": "hcp", "sigma": 7, "disorientation_deg": 21.79, "energy_J_m2": 1.841, "excess_volume_A": 0.29, "work_of_separation_J_m2": 5.22, "roomiest_hole_radius_A": 2.02, "roomiest_hole_radius_in_the_bulk_A": 1.89, "repeat_in_coincidence_cells": 1, "found_by": "A search of 1,330 trials on interatomic potentials, ranked by the learned PET-MAD, varied the grains' slide, the boundary's number of atoms and its repeat, at the crystal's composition. r²SCAN relaxed the lowest candidates, and this is the lowest of those that ended soundly, or the simplest that ties with it."}, "doubts": ["Some of these results are doubtful; see the notes after them."], "in_the_perfect_crystal": [{"defect": "Ta on a site", "searched": {"PET-MAD": {"starts": 5, "forms": 1}, "r²SCAN": {"forms": 1}}, "forms": [{"form": "A", "Ta": {"neighbours_A": {"Ru": [2.68, 2.68, 2.68, 2.68, 2.68, 2.68, 2.74, 2.74, 2.74, 2.74, 2.74, 2.74]}, "next_atom_beyond_those_A": 3.78, "Voronoi_volume_A3": 14.0, "from_the_nearest_Ru_site_A": 0.0, "Bader_charge_e": 1.4}, "over_the_lowest_form_eV": {"r²SCAN": 0.0}}], "lowest_form_over_the_lowest_state_of_Ta_here_eV": {"r²SCAN": 0.0, "PBEsol": 0.0, "RPBE": 0.0}}, {"defect": "Ta in place of Ru, with one Ru vacancy", "searched": {"PET-MAD": {"starts": 40, "forms": 14, "paths": 50}, "r²SCAN": {"forms": 7, "paths": 3, "further_tops_looked_at": 2}}, "forms": [{"form": "A", "Ta": {"neighbours_A": {"Ru": [2.63, 2.63, 2.66, 2.66, 2.73, 2.74, 2.74, 2.75, 2.75, 2.79, 2.79]}, "next_atom_beyond_those_A": 3.68, "Voronoi_volume_A3": 15.4, "from_the_nearest_Ru_site_A": 0.13, "Bader_charge_e": 1.39}, "emptiest_Ru_site_before_it_was_emptied": {"neighbours_A": {"Ru": [2.64, 2.64, 2.64, 2.64, 2.64, 2.64, 2.7, 2.7, 2.7, 2.7, 2.7, 2.7]}, "next_atom_beyond_those_A": 3.78, "Voronoi_volume_A3": 13.5}, "nearest_atom_to_that_site_now_A": 2.51, "Ta_to_that_A": 2.51, "over_the_lowest_form_eV": {"r²SCAN": 0.0}}, {"form": "B", "Ta": {"neighbours_A": {"Ru": [2.67, 2.67, 2.68, 2.69, 2.69, 2.71, 2.71, 2.73, 2.73, 2.74, 2.75, 2.75]}, "next_atom_beyond_those_A": 3.75, "Voronoi_volume_A3": 14.1, "from_the_nearest_Ru_site_A": 0.03, "Bader_charge_e": 1.41}, "emptiest_Ru_site_before_it_was_emptied": {"neighbours_A": {"Ru": [2.64, 2.64, 2.64, 2.64, 2.64, 2.64, 2.7, 2.7, 2.7, 2.7, 2.7, 2.7]}, "next_atom_beyond_those_A": 3.78, "Voronoi_volume_A3": 13.5}, "nearest_atom_to_that_site_now_A": 2.56, "Ta_to_that_A": 5.02, "over_the_lowest_form_eV": {"r²SCAN": 0.03}}, {"form": "C", "Ta": {"neighbours_A": {"Ru": [2.64, 2.64, 2.67, 2.68, 2.68, 2.71, 2.72, 2.72, 2.77, 2.79, 2.86]}, "next_atom_beyond_those_A": 3.66, "Voronoi_volume_A3": 15.4, "from_the_nearest_Ru_site_A": 0.12, "Bader_charge_e": 1.38}, "emptiest_Ru_site_before_it_was_emptied": {"neighbours_A": {"Ru": [2.64, 2.64, 2.64, 2.64, 2.64, 2.64, 2.7, 2.7, 2.7, 2.7, 2.7, 2.7]}, "next_atom_beyond_those_A": 3.78, "Voronoi_volume_A3": 13.5}, "nearest_atom_to_that_site_now_A": 2.59, "Ta_to_that_A": 2.59, "over_the_lowest_form_eV": {"r²SCAN": 0.07}}, {"form": "D", "Ta": {"neighbours_A": {"Ru": [2.67, 2.67, 2.67, 2.67, 2.68, 2.68, 2.73, 2.73, 2.74, 2.74, 2.76, 2.76]}, "next_atom_beyond_those_A": 3.77, "Voronoi_volume_A3": 14.0, "from_the_nearest_Ru_site_A": 0.0, "Bader_charge_e": 1.42}, "emptiest_Ru_site_before_it_was_emptied": {"neighbours_A": {"Ru": [2.64, 2.64, 2.64, 2.64, 2.64, 2.64, 2.7, 2.7, 2.7, 2.7, 2.7, 2.7]}, "next_atom_beyond_those_A": 3.78, "Voronoi_volume_A3": 13.5}, "nearest_atom_to_that_site_now_A": 2.61, "Ta_to_that_A": 5.41, "over_the_lowest_form_eV": {"r²SCAN": 0.09}}, {"form": "E", "Ta": {"neighbours_A": {"Ru": [2.67, 2.67, 2.68, 2.68, 2.68, 2.68, 2.73, 2.73, 2.74, 2.74, 2.75, 2.75]}, "next_atom_beyond_those_A": 3.77, "Voronoi_volume_A3": 14.0, "from_the_nearest_Ru_site_A": 0.0, "Bader_charge_e": 1.4}, "emptiest_Ru_site_before_it_was_emptied": {"neighbours_A": {"Ru": [2.64, 2.64, 2.64, 2.64, 2.64, 2.64, 2.7, 2.7, 2.7, 2.7, 2.7, 2.7]}, "next_atom_beyond_those_A": 3.78, "Voronoi_volume_A3": 13.5}, "nearest_atom_to_that_site_now_A": 2.61, "Ta_to_that_A": 4.68, "over_the_lowest_form_eV": {"r²SCAN": 0.14}}], "lowest_form_over_the_lowest_state_of_Ta_here_eV": {"r²SCAN": 2.72, "PBEsol": 2.92, "RPBE": 2.57}, "main_hops": [{"hop": 1, "between_forms": ["C", "C"], "atoms_that_move_A": [["Ta", 2.47]], "Ta_at_the_top": {"neighbours_A": {"Ru": [2.44, 2.48, 2.48, 2.52, 2.89, 2.89, 2.89, 2.89]}, "next_atom_beyond_those_A": 3.5, "Voronoi_volume_A3": 17.3, "Bader_charge_e": 1.38}, "top_over_its_two_ends_eV": {"r²SCAN": [1.54, 1.54]}, "top_over_the_lowest_form_eV": {"r²SCAN": 1.62}}, {"hop": 2, "between_forms": ["one that isn't listed", "C"], "atoms_that_move_A": [["Ru", 2.66]], "Ru_at_the_top": {"neighbours_A": {"Ru": [2.4, 2.45, 2.45, 2.54, 2.8, 2.8, 2.86, 2.86]}, "next_atom_beyond_those_A": 3.42, "Voronoi_volume_A3": 16.8, "Bader_charge_e": 0.07}, "top_over_the_lowest_form_eV": {"r²SCAN": 2.32}}, {"hop": 3, "between_forms": ["E", "C"], "atoms_that_move_A": [["Ru", 2.64]], "Ru_at_the_top": {"neighbours_A": {"Ru": [2.39, 2.44, 2.44, 2.55, 2.81, 2.81, 2.82, 2.82]}, "next_atom_beyond_those_A": 3.47, "Voronoi_volume_A3": 16.8, "Bader_charge_e": 0.07}, "top_over_its_two_ends_eV": {"r²SCAN": [2.24, 2.3]}, "top_over_the_lowest_form_eV": {"r²SCAN": 2.37}}], "lowest_route_in_any_direction": {"hops_in_a_repeat": 6, "repeat_A": 2.7, "highest_hop": 3, "migration_barrier_eV": {"r²SCAN": 2.37, "PBEsol": 2.44, "RPBE": 2.18}}}, {"defect": "Ta as an interstitial, or on a site beside an interstitial Ru atom", "not_calculated": "The learned potential put this defect's forms, and any routes that it found, over 1 eV above another's."}], "at_the_boundary": [{"defect": "Ta on a site", "searched": {"PET-MAD": {"starts": 35, "forms": 19}, "r²SCAN": {"forms": 1}}, "forms": [{"form": "A", "Ta": {"height_A": 0.73, "neighbours_A": {"Ru": [2.68, 2.72, 2.75, 2.82, 2.82, 2.92, 2.92, 2.92, 2.92, 3.0, 3.0, 3.18, 3.26]}, "next_atom_beyond_those_A": 3.43, "Voronoi_volume_A3": 17.0, "from_the_nearest_Ru_site_A": 0.28, "Bader_charge_e": 1.4}, "over_the_lowest_form_eV": {"r²SCAN": 0.0}}], "lowest_form_over_the_lowest_state_of_Ta_here_eV": {"r²SCAN": 0.0, "PBEsol": 0.0, "RPBE": 0.0}}, {"defect": "Ta in place of Ru, with one Ru vacancy", "searched": {"PET-MAD": {"starts": 292, "forms": 261, "paths": 516}, "r²SCAN": {"forms": 26, "paths": 19, "further_tops_looked_at": 20}}, "forms": [{"form": "A", "Ta": {"height_A": 0.73, "neighbours_A": {"Ru": [2.72, 2.73, 2.79, 2.79, 2.84, 2.84, 2.86, 2.91, 3.05, 3.06, 3.08, 3.17]}, "next_atom_beyond_those_A": 3.72, "Voronoi_volume_A3": 17.9, "from_the_nearest_Ru_site_A": 0.43, "Bader_charge_e": 1.37}, "emptiest_Ru_site_before_it_was_emptied": {"height_A": 0.61, "neighbours_A": {"Ru": [2.38, 2.41, 2.55, 2.62, 2.62, 2.65, 2.65, 2.69, 2.91, 3.07, 3.07]}, "next_atom_beyond_those_A": 3.51, "Voronoi_volume_A3": 14.0}, "nearest_atom_to_that_site_now_A": 2.09, "Ta_to_that_A": 2.09, "over_the_lowest_form_eV": {"r²SCAN": 0.0}}, {"form": "B", "Ta": {"height_A": 0.69, "neighbours_A": {"Ru": [2.66, 2.71, 2.74, 2.76, 2.81, 2.82, 2.82, 2.85, 2.92, 2.99, 3.16, 3.22, 3.3]}, "next_atom_beyond_those_A": 3.48, "Voronoi_volume_A3": 16.6, "from_the_nearest_Ru_site_A": 0.32, "Bader_charge_e": 1.38}, "emptiest_Ru_site_before_it_was_emptied": {"height_A": 0.61, "neighbours_A": {"Ru": [2.38, 2.41, 2.55, 2.62, 2.62, 2.65, 2.65, 2.69, 2.91, 3.07, 3.07]}, "next_atom_beyond_those_A": 3.51, "Voronoi_volume_A3": 14.0}, "nearest_atom_to_that_site_now_A": 2.12, "Ta_to_that_A": 2.98, "over_the_lowest_form_eV": {"r²SCAN": 0.05}}, {"form": "C", "Ta": {"height_A": 0.48, "neighbours_A": {"Ru": [2.48, 2.56, 2.62, 2.62, 2.66, 2.7, 2.73, 2.77, 2.81, 2.83]}, "next_atom_beyond_those_A": 3.44, "Voronoi_volume_A3": 15.1, "from_the_nearest_Ru_site_A": 0.21, "Bader_charge_e": 1.34}, "emptiest_Ru_site_before_it_was_emptied": {"height_A": 0.61, "neighbours_A": {"Ru": [2.38, 2.41, 2.55, 2.62, 2.62, 2.65, 2.65, 2.69, 2.91, 3.07, 3.07]}, "next_atom_beyond_those_A": 3.51, "Voronoi_volume_A3": 14.0}, "nearest_atom_to_that_site_now_A": 2.17, "Ta_to_that_A": 2.44, "over_the_lowest_form_eV": {"r²SCAN": 0.82}}, {"form": "D", "Ta": {"height_A": 1.73, "neighbours_A": {"Ru": [2.42, 2.57, 2.57, 2.62, 2.62, 2.73, 2.76, 2.77, 2.8, 2.8, 2.88]}, "next_atom_beyond_those_A": 3.5, "Voronoi_volume_A3": 14.0, "from_the_nearest_Ru_site_A": 0.16, "Bader_charge_e": 1.38}, "emptiest_Ru_site_before_it_was_emptied": {"height_A": 0.61, "neighbours_A": {"Ru": [2.38, 2.41, 2.55, 2.62, 2.62, 2.65, 2.65, 2.69, 2.91, 3.07, 3.07]}, "next_atom_beyond_those_A": 3.51, "Voronoi_volume_A3": 14.0}, "nearest_atom_to_that_site_now_A": 2.14, "Ta_to_that_A": 4.86, "over_the_lowest_form_eV": {"r²SCAN": 0.89}}, {"form": "E", "Ta": {"height_A": 3.02, "neighbours_A": {"Ru": [2.46, 2.58, 2.63, 2.67, 2.72, 2.73, 2.75, 2.78, 2.83, 2.97]}, "next_atom_beyond_those_A": 3.43, "Voronoi_volume_A3": 15.8, "from_the_nearest_Ru_site_A": 0.18, "Bader_charge_e": 1.38}, "emptiest_Ru_site_before_it_was_emptied": {"height_A": 1.77, "neighbours_A": {"Ru": [2.38, 2.56, 2.58, 2.58, 2.59, 2.6, 2.66, 2.66, 2.75, 2.75, 2.88]}, "next_atom_beyond_those_A": 3.57, "Voronoi_volume_A3": 13.3}, "nearest_atom_to_that_site_now_A": 2.1, "Ta_to_that_A": 2.41, "over_the_lowest_form_eV": {"r²SCAN": 0.92}}, {"form": "F", "Ta": {"height_A": 1.84, "neighbours_A": {"Ru": [2.4, 2.43, 2.49, 2.63, 2.63, 2.74, 2.74, 2.78, 2.93, 2.98, 2.99]}, "next_atom_beyond_those_A": 3.4, "Voronoi_volume_A3": 14.1, "from_the_nearest_Ru_site_A": 0.15, "Bader_charge_e": 1.33}, "emptiest_Ru_site_before_it_was_emptied": {"height_A": 1.77, "neighbours_A": {"Ru": [2.38, 2.56, 2.58, 2.58, 2.59, 2.6, 2.66, 2.66, 2.75, 2.75, 2.88]}, "next_atom_beyond_those_A": 3.57, "Voronoi_volume_A3": 13.3}, "nearest_atom_to_that_site_now_A": 2.13, "Ta_to_that_A": 4.26, "over_the_lowest_form_eV": {"r²SCAN": 1.17}}, {"form": "G", "Ta": {"height_A": 1.9, "neighbours_A": {"Ru": [2.47, 2.48, 2.58, 2.58, 2.62, 2.72, 2.77, 2.95, 2.96, 3.0]}, "next_atom_beyond_those_A": 3.24, "Voronoi_volume_A3": 15.6, "from_the_nearest_Ru_site_A": 0.31, "Bader_charge_e": 1.36}, "emptiest_Ru_site_before_it_was_emptied": {"height_A": 3.13, "neighbours_A": {"Ru": [2.58, 2.58, 2.61, 2.63, 2.63, 2.63, 2.64, 2.64, 2.64, 2.66, 2.79, 3.0]}, "next_atom_beyond_those_A": 3.71, "Voronoi_volume_A3": 13.3}, "nearest_atom_to_that_site_now_A": 2.32, "Ta_to_that_A": 2.32, "over_the_lowest_form_eV": {"r²SCAN": 1.43}}, {"form": "H", "Ta": {"height_A": 0.58, "neighbours_A": {"Ru": [2.62, 2.62, 2.7, 2.71, 2.72, 2.72, 2.78, 2.78, 2.8, 2.81, 2.84]}, "next_atom_beyond_those_A": 3.59, "Voronoi_volume_A3": 15.7, "from_the_nearest_Ru_site_A": 0.12, "Bader_charge_e": 1.37}, "emptiest_Ru_site_before_it_was_emptied": {"height_A": 0.56, "neighbours_A": {"Ru": [2.56, 2.59, 2.61, 2.62, 2.65, 2.65, 2.65, 2.66, 2.66, 2.66, 2.66]}, "next_atom_beyond_those_A": 3.6, "Voronoi_volume_A3": 13.4}, "nearest_atom_to_that_site_now_A": 2.43, "Ta_to_that_A": 2.54, "over_the_lowest_form_eV": {"r²SCAN": 1.48}}, {"form": "I", "Ta": {"height_A": 0.52, "neighbours_A": {"Ru": [2.54, 2.63, 2.67, 2.69, 2.69, 2.7, 2.71, 2.71, 2.73, 2.75, 2.76]}, "next_atom_beyond_those_A": 3.53, "Voronoi_volume_A3": 14.2, "from_the_nearest_Ru_site_A": 0.05, "Bader_charge_e": 1.35}, "emptiest_Ru_site_before_it_was_emptied": {"height_A": 2.08, "neighbours_A": {"Ru": [2.64, 2.64, 2.65, 2.65, 2.67, 2.69, 2.71, 2.71, 2.71, 2.74, 2.77, 2.79]}, "next_atom_beyond_those_A": 3.6, "Voronoi_volume_A3": 13.9}, "nearest_atom_to_that_site_now_A": 2.6, "Ta_to_that_A": 3.58, "over_the_lowest_form_eV": {"r²SCAN": 1.98}}, {"form": "J", "Ta": {"height_A": 0.57, "neighbours_A": {"Ru": [2.56, 2.57, 2.62, 2.63, 2.65, 2.67, 2.76, 2.76, 2.79, 2.81]}, "next_atom_beyond_those_A": 3.5, "Voronoi_volume_A3": 15.6, "from_the_nearest_Ru_site_A": 0.15, "Bader_charge_e": 1.36}, "emptiest_Ru_site_before_it_was_emptied": {"height_A": 0.59, "neighbours_A": {"Ru": [2.64, 2.64, 2.64, 2.64, 2.65, 2.66, 2.66, 2.7, 2.71, 2.76, 2.88, 2.91]}, "next_atom_beyond_those_A": 3.68, "Voronoi_volume_A3": 14.0}, "nearest_atom_to_that_site_now_A": 2.52, "Ta_to_that_A": 2.52, "over_the_lowest_form_eV": {"r²SCAN": 2.05}}], "main_hops": [{"hop": 1, "between_forms": ["E", "G"], "atoms_that_move_A": [["Ta", 2.15]], "Ta_at_the_top": {"height_A": 2.22, "neighbours_A": {"Ru": [2.42, 2.45, 2.58, 2.68, 2.74, 2.8, 2.82]}, "next_atom_beyond_those_A": 3.09, "Voronoi_volume_A3": 16.9, "Bader_charge_e": 1.34}, "top_over_its_two_ends_eV": {"r²SCAN": [0.75, 0.24]}, "top_over_the_lowest_form_eV": {"r²SCAN": 1.67}}, {"hop": 2, "between_forms": ["one that isn't listed", "one that isn't listed"], "atoms_that_move_A": [["Ru", 2.57], ["Ru", 2.57]], "Ru_at_the_top": {"height_A": 1.33, "neighbours_A": {"Ru": [2.36, 2.41, 2.54, 2.61, 2.62, 2.7, 2.87]}, "next_atom_beyond_those_A": 3.06, "Voronoi_volume_A3": 15.9, "Bader_charge_e": 0.02}, "top_over_the_lowest_form_eV": {"r²SCAN": 2.13}}, {"hop": 3, "between_forms": ["D", "F"], "atoms_that_move_A": [["Ru", 1.88]], "Ru_at_the_top": {"height_A": 0.55, "neighbours_A": {"Ru": [2.49, 2.49, 2.57, 2.59, 2.7, 2.7, 2.81]}, "next_atom_beyond_those_A": 3.35, "Voronoi_volume_A3": 16.7, "Bader_charge_e": 0.05, "moment_muB": 0.81}, "top_over_its_two_ends_eV": {"r²SCAN": [1.34, 1.07]}, "top_over_the_lowest_form_eV": {"r²SCAN": 2.23}}, {"hop": 4, "between_forms": ["J", "H"], "atoms_that_move_A": [["Ta", 2.4]], "Ta_at_the_top": {"height_A": 0.54, "neighbours_A": {"Ru": [2.49, 2.5, 2.51, 2.54, 2.75, 2.89, 2.9, 3.0]}, "next_atom_beyond_those_A": 3.26, "Voronoi_volume_A3": 17.3, "Bader_charge_e": 1.35}, "top_over_its_two_ends_eV": {"r²SCAN": [0.57, 1.14]}, "top_over_the_lowest_form_eV": {"r²SCAN": 2.62}}, {"hop": 5, "between_forms": ["one that isn't listed", "one that isn't listed"], "atoms_that_move_A": [["Ru", 2.65], ["Ru", 2.13]], "Ru_at_the_top": {"height_A": 1.8, "neighbours_A": {"Ru": [2.43, 2.52, 2.52, 2.67, 2.82, 2.82, 2.84, 2.84], "Ta": [2.57]}, "next_atom_beyond_those_A": 3.22, "Voronoi_volume_A3": 15.4, "Bader_charge_e": -0.2}, "top_over_the_lowest_form_eV": {"r²SCAN": 2.71}}, {"hop": 6, "between_forms": ["C", "I"], "atoms_that_move_A": [["Ru", 2.53], ["Ru", 2.2]], "Ru_at_the_top": {"height_A": 1.76, "neighbours_A": {"Ru": [2.43, 2.44, 2.47, 2.59, 2.71, 2.79, 2.83, 2.89, 2.92]}, "next_atom_beyond_those_A": 3.38, "Voronoi_volume_A3": 15.6, "Bader_charge_e": -0.0}, "top_over_its_two_ends_eV": {"r²SCAN": [1.92, 0.75]}, "top_over_the_lowest_form_eV": {"r²SCAN": 2.73}}, {"hop": 7, "between_forms": ["C", "I"], "atoms_that_move_A": [["Ru", 2.64]], "Ru_at_the_top": {"height_A": 1.05, "neighbours_A": {"Ru": [2.43, 2.43, 2.47, 2.51, 2.66, 2.76], "Ta": [2.71]}, "next_atom_beyond_those_A": 3.06, "Voronoi_volume_A3": 16.3, "Bader_charge_e": -0.08}, "top_over_its_two_ends_eV": {"r²SCAN": [1.95, 0.78]}, "top_over_the_lowest_form_eV": {"r²SCAN": 2.76}}], "lowest_route_along_[0001]": {"hops_in_a_repeat": 11, "repeat_A": {"[0001]": 4.26, "[4-510]": 0.0}, "highest_hop": 3, "migration_barrier_eV": {"r²SCAN": 2.23, "PBEsol": 2.33, "RPBE": 2.08}}, "lowest_route_along_[4-510]": {"hops_in_a_repeat": 13, "repeat_A": {"[0001]": 0.0, "[4-510]": 7.15}, "highest_hop": 7, "migration_barrier_eV": {"r²SCAN": 2.76, "PBEsol": 3.0, "RPBE": 2.56}}}, {"defect": "Ta as an interstitial, or on a site beside an interstitial Ru atom", "searched": {"PET-MAD": {"starts": 205, "forms": 117, "paths": 2216}, "r²SCAN": {"forms": 33, "paths": 17, "further_tops_looked_at": 32}}, "forms": [{"form": "A", "Ta": {"height_A": 0.6, "neighbours_A": {"Ru": [2.7, 2.78, 2.8, 2.93, 2.93, 2.93, 2.94, 2.95, 2.95, 2.98, 2.98, 3.37, 3.39, 3.41, 3.45, 3.55, 3.55]}, "next_atom_beyond_those_A": 4.39, "Voronoi_volume_A3": 17.9, "from_the_nearest_Ru_site_A": 0.4, "Bader_charge_e": 1.39}, "Ru_atom_farthest_off_a_site": {"height_A": 0.49, "neighbours_A": {"Ru": [2.14, 2.48, 2.55, 2.55, 2.57, 2.59, 2.62, 2.62, 2.69]}, "next_atom_beyond_those_A": 3.46, "Voronoi_volume_A3": 13.2, "from_the_nearest_Ru_site_A": 1.48}, "Ta_to_that_A": 4.4, "host_atoms_well_off_their_sites": 1, "over_the_lowest_form_eV": {"r²SCAN": 0.0}}, {"form": "B", "Ta": {"height_A": 0.62, "neighbours_A": {"Ru": [2.71, 2.84, 2.85, 2.92, 2.92, 2.94, 2.94, 2.94, 2.95, 2.97, 2.97, 3.15, 3.15, 3.41, 3.46, 3.47, 3.53, 3.58, 3.58]}, "next_atom_beyond_those_A": 4.46, "Voronoi_volume_A3": 17.7, "from_the_nearest_Ru_site_A": 0.39, "Bader_charge_e": 1.42}, "Ru_atom_farthest_off_a_site": {"height_A": 0.59, "neighbours_A": {"Ru": [2.24, 2.37, 2.38, 2.52, 2.53]}, "next_atom_beyond_those_A": 2.85, "Voronoi_volume_A3": 14.2, "from_the_nearest_Ru_site_A": 1.22}, "Ta_to_that_A": 3.15, "host_atoms_well_off_their_sites": 2, "over_the_lowest_form_eV": {"r²SCAN": 0.05}}, {"form": "C", "Ta": {"height_A": 0.85, "neighbours_A": {"Ru": [2.6, 2.6, 2.69, 2.69, 2.73, 2.73, 2.73, 2.81, 2.86, 2.91, 2.99, 3.09]}, "next_atom_beyond_those_A": 3.83, "Voronoi_volume_A3": 15.2, "from_the_nearest_Ru_site_A": 0.13, "Bader_charge_e": 1.36}, "Ru_atom_farthest_off_a_site": {"height_A": 0.62, "neighbours_A": {"Ru": [2.23, 2.37, 2.38, 2.52, 2.53]}, "next_atom_beyond_those_A": 2.85, "Voronoi_volume_A3": 14.3, "from_the_nearest_Ru_site_A": 1.21}, "Ta_to_that_A": 4.07, "host_atoms_well_off_their_sites": 2, "over_the_lowest_form_eV": {"r²SCAN": 0.7}}, {"form": "D", "Ta": {"height_A": 1.12, "neighbours_A": {"Ru": [2.57, 2.6, 2.63, 2.67, 2.73, 2.75, 2.77, 2.87, 2.92, 2.93, 3.1]}, "next_atom_beyond_those_A": 3.57, "Voronoi_volume_A3": 15.9, "from_the_nearest_Ru_site_A": 0.14, "Bader_charge_e": 1.36}, "Ru_atom_farthest_off_a_site": {"height_A": 0.5, "neighbours_A": {"Ru": [2.15, 2.46, 2.51, 2.55, 2.57, 2.64, 2.64, 2.67], "Ta": [2.63]}, "next_atom_beyond_those_A": 3.4, "Voronoi_volume_A3": 13.1, "from_the_nearest_Ru_site_A": 1.51}, "Ta_to_that_A": 2.63, "host_atoms_well_off_their_sites": 1, "over_the_lowest_form_eV": {"r²SCAN": 0.88}}, {"form": "E", "Ta": {"height_A": 2.3, "neighbours_A": {"Ru": [2.6, 2.62, 2.63, 2.66, 2.71, 2.72, 2.74, 2.75, 2.86, 2.89, 2.9]}, "next_atom_beyond_those_A": 3.57, "Voronoi_volume_A3": 15.3, "from_the_nearest_Ru_site_A": 0.1, "Bader_charge_e": 1.39}, "Ru_atom_farthest_off_a_site": {"height_A": 0.47, "neighbours_A": {"Ru": [2.15, 2.48, 2.53, 2.56, 2.58, 2.59, 2.61, 2.65, 2.69]}, "next_atom_beyond_those_A": 3.46, "Voronoi_volume_A3": 13.4, "from_the_nearest_Ru_site_A": 1.47}, "Ta_to_that_A": 3.69, "host_atoms_well_off_their_sites": 1, "over_the_lowest_form_eV": {"r²SCAN": 0.98}}, {"form": "F", "Ta": {"height_A": 1.77, "neighbours_A": {"Ru": [2.46, 2.6, 2.61, 2.63, 2.7, 2.7, 2.72, 2.73, 2.75, 2.81, 2.96]}, "next_atom_beyond_those_A": 3.32, "Voronoi_volume_A3": 14.3, "from_the_nearest_Ru_site_A": 0.08, "Bader_charge_e": 1.38}, "Ru_atom_farthest_off_a_site": {"height_A": 0.48, "neighbours_A": {"Ru": [2.15, 2.48, 2.5, 2.57, 2.57, 2.6, 2.62, 2.65, 2.68]}, "next_atom_beyond_those_A": 3.32, "Voronoi_volume_A3": 13.2, "from_the_nearest_Ru_site_A": 1.49}, "Ta_to_that_A": 3.32, "host_atoms_well_off_their_sites": 1, "over_the_lowest_form_eV": {"r²SCAN": 1.16}}, {"form": "G", "Ta": {"height_A": 1.64, "neighbours_A": {"Ru": [2.24, 2.48, 2.57, 2.57, 2.58, 2.66, 2.72, 2.72, 2.87]}, "next_atom_beyond_those_A": 3.44, "Voronoi_volume_A3": 14.4, "from_the_nearest_Ru_site_A": 0.65, "Bader_charge_e": 1.29}, "Ru_atom_farthest_off_a_site": {"height_A": 0.58, "neighbours_A": {"Ta": [2.24], "Ru": [2.42, 2.51, 2.56, 2.56, 2.59, 2.59, 2.61, 2.61]}, "next_atom_beyond_those_A": 3.47, "Voronoi_volume_A3": 13.0, "from_the_nearest_Ru_site_A": 1.59}, "Ta_to_that_A": 2.24, "host_atoms_well_off_their_sites": 1, "over_the_lowest_form_eV": {"r²SCAN": 1.8}}, {"form": "H", "Ta": {"height_A": 1.74, "neighbours_A": {"Ru": [2.46, 2.6, 2.63, 2.67, 2.69, 2.71, 2.75, 2.75, 2.79, 2.83]}, "next_atom_beyond_those_A": 3.22, "Voronoi_volume_A3": 15.6, "from_the_nearest_Ru_site_A": 0.14, "Bader_charge_e": 1.38}, "Ru_atom_farthest_off_a_site": {"height_A": 0.5, "neighbours_A": {"Ru": [2.15, 2.5, 2.56, 2.56, 2.58, 2.63, 2.64, 2.65, 2.66]}, "next_atom_beyond_those_A": 3.39, "Voronoi_volume_A3": 13.5, "from_the_nearest_Ru_site_A": 1.51}, "Ta_to_that_A": 3.5, "host_atoms_well_off_their_sites": 2, "over_the_lowest_form_eV": {"r²SCAN": 3.53}}], "main_hops": [{"hop": 1, "between_forms": ["G", "E"], "atoms_that_move_A": [["Ru", 2.54], ["Ta", 2.34], ["Ru", 1.55], ["Ru", 1.51]], "Ta_at_the_top": {"height_A": 1.66, "neighbours_A": {"Ru": [2.33, 2.41, 2.49, 2.53, 2.54, 2.77, 2.89, 2.96]}, "next_atom_beyond_those_A": 3.1, "Voronoi_volume_A3": 14.6, "Bader_charge_e": 1.3}, "top_over_its_two_ends_eV": {"r²SCAN": [0.5, 1.32]}, "top_over_the_lowest_form_eV": {"r²SCAN": 2.3}}, {"hop": 2, "between_forms": ["C", "D"], "atoms_that_move_A": [["Ru", 2.69], ["Ta", 2.55], ["Ru", 2.55], ["Ru", 2.28], ["Ru", 1.54]], "Ta_at_the_top": {"height_A": 0.76, "neighbours_A": {"Ru": [2.51, 2.51, 2.59, 2.68, 2.69, 2.7]}, "next_atom_beyond_those_A": 3.15, "Voronoi_volume_A3": 17.4, "Bader_charge_e": 1.32}, "top_over_its_two_ends_eV": {"r²SCAN": [3.59, 3.42]}, "top_over_the_lowest_form_eV": {"r²SCAN": 4.3}}, {"hop": 3, "between_forms": ["F", "H"], "atoms_that_move_A": [["Ru", 2.58]], "Ru_at_the_top": {"height_A": 0.15, "neighbours_A": {"Ru": [2.24, 2.44, 2.47, 2.47, 2.78, 2.85, 2.89, 2.92], "Ta": [2.88]}, "next_atom_beyond_those_A": 3.34, "Voronoi_volume_A3": 15.4, "Bader_charge_e": -0.11}, "top_over_its_two_ends_eV": {"r²SCAN": [3.18, 0.82]}, "top_over_the_lowest_form_eV": {"r²SCAN": 4.34}}], "lowest_route_along_[0001]": {"hops_in_a_repeat": 4, "repeat_A": {"[0001]": 4.26, "[4-510]": 0.0}, "highest_hop": 1, "migration_barrier_eV": {"r²SCAN": 2.3, "PBEsol": 2.47, "RPBE": 2.16}}, "lowest_route_along_[4-510]": {"hops_in_a_repeat": 11, "repeat_A": {"[0001]": 0.0, "[4-510]": 7.15}, "highest_hop": 3, "migration_barrier_eV": {"r²SCAN": 4.34, "PBEsol": 4.66, "RPBE": 4.06}}}], "result": {"in the perfect crystal": {"carried_in_r²SCAN_by": "Ta in place of Ru, with one Ru vacancy", "activation_energy_eV": {"r²SCAN": 5.1, "PBEsol": 5.36, "RPBE": 4.74}}, "along [0001]": {"carried_in_r²SCAN_by": "Ta as an interstitial, or on a site beside an interstitial Ru atom", "activation_energy_eV": {"r²SCAN": 3.42, "PBEsol": 3.65, "RPBE": 3.23}}, "along [4-510]": {"carried_in_r²SCAN_by": "Ta in place of Ru, with one Ru vacancy", "activation_energy_eV": {"r²SCAN": 4.05, "PBEsol": 4.37, "RPBE": 3.79}}, "segregation_energy_eV_negative_if_bound": {"r²SCAN": -1.02, "PBEsol": -1.14, "RPBE": -0.97}, "easiest_top_over_the_lowest_state_in_the_perfect_crystal_eV": {"r²SCAN": 2.4, "PBEsol": 2.51, "RPBE": 2.26}, "easiest_direction_less_the_perfect_crystal_eV": {"r²SCAN": -1.68, "PBEsol": -1.71, "RPBE": -1.51}, "agreement": "The methods agree on the sign. In r²SCAN, PBEsol and RPBE the activation energy is lower along the boundary. They span 0.20 eV, or 12% of the largest.", "with_the_segregation_energy_counted": {"about": "That difference plus the segregation energy is the change in the activation energy of the flux of Ta, while it's dilute and in equilibrium with the perfect crystal. A strongly bound one soon fills its sites, and then gains less.", "easiest_direction_less_the_perfect_crystal_eV": {"r²SCAN": -2.7, "PBEsol": -2.85, "RPBE": -2.48}, "agreement": "The methods agree on the sign. In r²SCAN, PBEsol and RPBE that flux has a lower activation energy along the boundary. They span 0.37 eV, or 13% of the largest."}, "log10_rates": {"about": "The common logarithm of (kT/h) exp(−E/kT), per second, with that activation energy as E. The prefactor is assumed, and entropies and correlation are left out, so it may be off by a few powers of ten.", "at_100_C": {"easiest direction": {"r²SCAN": -33.3, "PBEsol": -36.4, "RPBE": -30.7, "spread": 5.7}, "perfect crystal": {"r²SCAN": -56.0, "PBEsol": -59.5, "RPBE": -51.1, "spread": 8.4}}, "at_400_C": {"easiest direction": {"r²SCAN": -12.5, "PBEsol": -14.2, "RPBE": -11.0, "spread": 3.2}, "perfect crystal": {"r²SCAN": -25.0, "PBEsol": -27.0, "RPBE": -22.3, "spread": 4.7}}}}, "structures": {"of": "Ta as an interstitial, or on a site beside an interstitial Ru atom, at the boundary, relaxed in r²SCAN", "cell_A": [[4.2623, 7.1544, 0.0], [-4.2623, 7.1544, 0.0], [0.0, 0.0, 24.4834]], "boundary_at_z_A": 12.24, "symbols": "Ru Ru Ru Ru Ru Ru Ru Ru Ru Ru Ru Ru Ru Ru Ru Ru Ru Ru Ru Ru Ru Ru Ru Ru Ru Ru Ru Ru Ru Ru Ru Ru Ru Ru Ru Ru Ru Ru Ru Ru Ru Ru Ru Ru Ru Ru Ru Ru Ru Ru Ru Ru Ru Ru Ru Ru Ru Ru Ru Ru Ru Ru Ru Ru Ru Ru Ru Ru Ru Ru Ru Ru Ru Ru Ru Ru Ru Ru Ru Ru Ru Ru Ru Ru Ru Ru Ru Ru Ru Ru Ru Ru Ru Ru Ru Ru Ru Ru Ru Ru Ru Ru Ru Ru Ru Ru Ru Ru Ta", "lowest_form_A": [[1.07, 2.71, 0.56], [3.2, 4.31, 0.59], [1.07, 0.13, 0.99], [3.2, 1.68, 1.77], [1.07, 2.33, 22.51], [3.2, 6.45, 23.43], [1.07, 4.99, 23.68], [3.2, 1.66, 23.88], [1.07, 9.87, 0.56], [3.2, 11.46, 0.59], [1.07, 7.28, 0.99], [3.2, 8.84, 1.77], [1.07, 9.48, 22.51], [3.2, 13.6, 23.43], [1.07, 12.14, 23.68], [3.2, 8.81, 23.88], [1.07, 4.82, 2.04], [3.2, 6.3, 2.31], [1.06, 2.25, 3.1], [3.2, 3.8, 3.27], [1.07, 6.86, 3.8], [3.2, 1.22, 4.24], [1.06, 4.31, 4.74], [3.2, 5.85, 4.99], [1.06, 1.75, 5.68], [3.2, 3.28, 5.93], [1.06, 6.36, 6.47], [3.2, 0.74, 6.8], [1.06, 3.81, 7.39], [3.2, 5.34, 7.63], [1.05, 1.25, 8.3], [3.2, 2.79, 8.6], [1.07, 5.87, 9.08], [3.2, 0.25, 9.33], [1.06, 3.3, 10.07], [3.2, 4.84, 10.24], [1.02, 0.78, 10.95], [3.2, 2.27, 11.29], [1.09, 5.39, 11.61], [3.2, 4.4, 12.83], [1.07, 2.79, 12.83], [5.28, 7.96, 14.71], [1.09, 5.43, 14.04], [3.2, 2.3, 14.38], [3.2, -0.23, 13.89], [3.2, 4.89, 15.42], [1.06, 3.34, 15.59], [3.2, 0.3, 16.32], [1.07, 5.92, 16.58], [3.2, 2.84, 17.06], [1.05, 1.31, 17.35], [3.2, 5.41, 18.03], [1.06, 3.87, 18.27], [3.2, 0.8, 18.84], [1.07, 6.43, 19.21], [3.2, 3.36, 19.73], [1.06, 1.83, 19.96], [3.2, 5.9, 20.68], [1.06, 4.38, 20.94], [3.2, 1.31, 21.38], [1.07, 6.95, 21.82], [3.2, 3.9, 22.42], [1.07, 11.98, 2.04], [3.2, 13.46, 2.31], [1.07, 9.4, 3.1], [3.2, 10.95, 3.27], [1.07, 14.01, 3.8], [3.2, 8.37, 4.25], [1.07, 11.46, 4.74], [3.2, 13.0, 4.99], [1.07, 8.91, 5.68], [3.2, 10.43, 5.93], [1.07, 13.52, 6.47], [3.2, 7.88, 6.85], [1.07, 10.96, 7.39], [3.2, 12.49, 7.63], [1.08, 8.41, 8.3], [3.2, 9.93, 8.59], [1.06, 13.03, 9.08], [3.2, 7.37, 9.46], [1.07, 10.45, 10.07], [3.2, 11.97, 10.22], [1.11, 7.93, 10.95], [3.2, 9.44, 11.32], [1.04, 12.55, 11.61], [3.2, 11.57, 12.83], [1.06, 9.94, 12.83], [3.2, 14.04, 11.76], [1.04, 12.58, 14.04], [3.2, 9.46, 14.34], [1.11, 7.96, 14.71], [3.2, 12.02, 15.44], [1.07, 10.5, 15.59], [3.2, 7.42, 16.2], [1.06, 13.08, 16.58], [3.2, 9.98, 17.07], [1.08, 8.46, 17.35], [3.2, 12.56, 18.04], [1.07, 11.03, 18.27], [3.2, 7.95, 18.8], [1.07, 13.58, 19.21], [3.2, 10.51, 19.73], [1.07, 8.98, 19.96], [3.2, 13.06, 20.68], [1.07, 11.54, 20.94], [3.2, 8.46, 21.38], [1.06, 14.11, 21.82], [3.2, 11.05, 22.42], [-1.07, -0.05, 12.84]], "top_of_the_easiest_route_A": [[1.07, 2.71, 0.56], [3.2, 4.31, 0.59], [1.07, 0.13, 0.99], [3.2, 1.68, 1.77], [1.07, 2.33, 22.51], [3.2, 6.45, 23.43], [1.07, 4.99, 23.68], [3.2, 1.66, 23.88], [1.07, 9.87, 0.56], [3.2, 11.46, 0.59], [1.07, 7.28, 0.99], [3.2, 8.84, 1.77], [1.07, 9.48, 22.51], [3.2, 13.6, 23.43], [1.07, 12.14, 23.68], [3.2, 8.81, 23.88], [1.07, 4.82, 2.05], [3.21, 6.3, 2.31], [1.08, 2.24, 3.1], [3.21, 3.79, 3.27], [1.08, 6.85, 3.8], [3.22, 1.21, 4.24], [1.09, 4.3, 4.74], [3.22, 5.84, 5.0], [1.09, 1.74, 5.68], [3.22, 3.28, 5.93], [1.1, 6.35, 6.47], [3.23, 0.72, 6.8], [1.1, 3.8, 7.39], [3.24, 5.33, 7.63], [1.09, 1.24, 8.3], [3.24, 2.76, 8.59], [1.12, 5.86, 9.08], [3.2, 0.25, 9.37], [1.11, 3.25, 10.05], [3.25, 4.81, 10.22], [1.09, 0.76, 11.0], [3.22, 2.24, 11.3], [1.17, 5.28, 11.58], [3.16, 4.37, 12.82], [1.07, 2.77, 12.83], [3.24, 6.91, 12.29], [1.06, 5.57, 14.0], [3.24, 2.39, 14.43], [0.38, 0.62, 14.43], [3.11, 4.89, 15.45], [1.01, 3.3, 15.55], [1.02, 5.89, 16.6], [3.14, 2.85, 17.06], [1.04, 1.31, 17.34], [3.17, 5.42, 18.04], [1.03, 3.88, 18.28], [3.17, 0.81, 18.85], [1.04, 6.43, 19.21], [3.18, 3.36, 19.74], [1.04, 1.83, 19.94], [3.18, 5.91, 20.68], [1.05, 4.38, 20.95], [3.18, 1.32, 21.38], [1.06, 6.96, 21.82], [3.19, 3.9, 22.42], [1.07, 11.97, 2.04], [3.21, 13.46, 2.31], [1.08, 9.4, 3.1], [3.21, 10.95, 3.27], [1.08, 14.0, 3.8], [3.22, 8.36, 4.25], [1.09, 11.46, 4.74], [3.22, 12.99, 4.99], [1.1, 8.9, 5.68], [3.22, 10.43, 5.93], [1.1, 13.5, 6.47], [3.23, 7.87, 6.83], [1.1, 10.95, 7.38], [3.24, 12.48, 7.63], [1.11, 8.38, 8.3], [3.24, 9.91, 8.58], [1.11, 13.02, 9.08], [3.25, 7.37, 9.48], [1.1, 10.44, 10.07], [3.23, 11.96, 10.22], [1.23, 7.97, 10.9], [3.25, 9.46, 11.31], [1.08, 12.53, 11.62], [3.21, 11.6, 12.8], [1.06, 9.97, 12.8], [3.52, 13.98, 11.76], [0.92, 12.44, 14.04], [3.06, 9.61, 14.35], [1.07, 7.91, 14.61], [3.19, 12.04, 15.42], [1.04, 10.52, 15.67], [3.1, 7.42, 16.29], [1.02, 13.1, 16.55], [3.17, 9.99, 17.07], [1.05, 8.49, 17.37], [3.16, 12.57, 18.03], [1.04, 11.04, 18.27], [3.18, 7.96, 18.82], [1.05, 13.59, 19.21], [3.18, 10.52, 19.73], [1.05, 8.99, 19.96], [3.18, 13.06, 20.68], [1.05, 11.54, 20.96], [3.19, 8.47, 21.38], [1.05, 14.11, 21.82], [3.19, 11.05, 22.42], [3.25, 0.3, 16.3], [2.64, -0.01, 13.9]]}, "notes_on_the_results": {"doubts": ["For Ta as an interstitial, or on a site beside an interstitial Ru atom, at the boundary: in this narrow cell it can travel through its periodic image, by a closed row of displaced atoms or by leaving a part of itself behind, which is no lone defect's route. Such forms, and the hops whose proposed paths do so, were set aside. ", "For Ta as an interstitial, or on a site beside an interstitial Ru atom, at the boundary: at its highest point along [4-510] the two sides have sheared by 0.5 Å, which one defect couldn't do to a wide boundary, so that barrier may depend on the cell's width.", "For Ta as an interstitial, or on a site beside an interstitial Ru atom, at the boundary: its highest hop along [0001] moves 4 atoms at once, by 7.9 Å in all, in a cell only 8.3 Å wide, so its barrier may depend on that width."]}, "run_times": ["search for forms and paths on the learned potential PET-MAD, 44 runs (95 to 109 atoms): 1 to 4,770 s each on 8 vCPUs (AMD EPYC, AMD EPYC 9755, Intel Xeon).", "search for forms and paths on the learned potential PET-MAD, 4 runs (107 to 109 atoms): 44 to 3,883 s each on 16 vCPUs (AMD EPYC, AMD EPYC 9755, Intel Xeon).", "r²SCAN relaxations of forms, paths and saddles in the DFT code, 133 runs (95 to 109 atoms): 152 to 11,570 s each on 8 vCPUs (AMD EPYC, AMD EPYC 9755, Intel Xeon).", "r²SCAN single point, with a search for lower electronic states, in the DFT code, 29 runs (107 to 109 atoms): 35 to 57 s each on one H100.", "PBEsol stresses of the perfect crystal, for its lattice, in the DFT code (2 atoms): 13 s on 16 vCPUs (AMD EPYC).", "PBEsol single point, with a search for lower electronic states, in the DFT code, 18 runs (95 to 109 atoms): 238 to 1,250 s each on 8 vCPUs (AMD EPYC, AMD EPYC 9755, Intel Xeon).", "RPBE stresses of the perfect crystal, for its lattice, in the DFT code (2 atoms): 13 s on 16 vCPUs (AMD EPYC).", "RPBE single point, with a search for lower electronic states, in the DFT code, 18 runs (95 to 109 atoms): 251 to 889 s each on 8 vCPUs (AMD EPYC, AMD EPYC 9755, Intel Xeon).", "r²SCAN relaxations of forms, paths and saddles in the DFT code, 16 runs (107 atoms): 11 to 40 s each on one H100.", "force constants on the learned potential PET-MAD, from which DFT's optimiser starts, 13 runs (107 atoms): 36 to 67 s each on 8 vCPUs (AMD EPYC 9755).", "r²SCAN single point, with a search for lower electronic states, in the DFT code (108 atoms): 37 s on one H200.", "r²SCAN single point, with a search for lower electronic states, in the DFT code, 10 runs (95 to 96 atoms): 510 to 956 s each on 8 vCPUs (AMD EPYC)."]}